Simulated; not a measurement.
{"title": "BH₂* → BH* + H*, at two neighbouring top atoms (Si–BH₂ and bare Si) on otherwise H-covered 4H-SiC(0001)", "sort": "decomposition of an adsorbed fragment", "process": "epitaxy on 4H-SiC from the vapour, or its doping, pretreatment or contamination", "equation": "BH₂* → BH* + H*", "surface": "H-covered 4H-SiC(0001): the face that ends in Si. Each dangling bond bears H, except at the reacting site. The site is two neighbouring top atoms (Si and Si), of which the first bears BH₂ and the second nothing. What it costs to uncover a site isn't counted. In the equation, * marks a group on the surface.", "series": [{"series": "decomposition of an adsorbed fragment, as the reaction changes (crystal: 4H-SiC; face: (0001); cover of the other sites: H; site: two neighbouring top atoms; other atom's group: nothing)", "what_changes": "the reaction", "here": "BH₂* → BH* + H*, at two neighbouring top atoms (Si–BH₂ and bare Si)"}, {"series": "decomposition of an adsorbed fragment, as the face changes (reaction: BH₂* → BH* + H*; crystal: 4H-SiC; cover of the other sites: H; other atom's group: nothing)", "what_changes": "the face", "here": "(0001), at two neighbouring top atoms (Si–BH₂ and bare Si)"}], "method": {"slab": "The slab has 8 atomic layers, and was built at the bulk's r²SCAN+rVV10 lattice constants. Its lowest two layers are held, as is the underside's ending of H. The top's reconstruction and cover were chosen, and weren't tested against others. For this record DFT relaxed all but the 36 held atoms of the slab's 121 (BSi₄₈C₄₈H₂₄), in a periodic cell of 10.65 by 10.65 Å at 120° (0.98 nm²) that is 25 Å high.", "dft": "Plane-wave PAW DFT in our DFT code, with a cutoff of 510 eV (around which the plane waves fade out), a 2×2 mesh of k-points shifted from Γ by 0.5 and 0.5 of a step, Gaussian smearing of 0.02 eV and a dipole correction. Structures were converged on r²SCAN+rVV10's own forces, to 0.03 eV/Å unless a doubt says otherwise, by our optimiser, in which a learned potential only chooses the next point. Each energy is then a single point with a search for lower electronic states, magnetic ones included. The values in HSE06-D3(BJ), rev-vdW-DF2, RPBE and ωB97M-V are such single points on r²SCAN+rVV10's structures, and not those methods' own minima or saddles. RPBE has no dispersion term, so can put a state that dispersion binds, as it does a large adsorbed molecule, far too high.", "search": "Paths were searched with the potential PET-MAD (PET-MAD-S 1.6, learned from r²SCAN without spin), with D3(BJ) added. From 1 choice of reacting atoms it relaxed 96 poses with the bonds half made, tried to climb from 2 of them to saddles, and drove the bonds from 10 other starts, and found 10 paths, repeats included. One of the lowest paths was then tried in DFT. Each saddle has a negative curvature in DFT, and was followed down on both sides. A lower path, or another reaction altogether, may exist.", "clusters": "A value “on a cluster” is the slab's in ωB97M-V, plus the named method's less ωB97M-V's on C3H12BSi2, which is cut from each structure around the reacting atoms, with H on its 10 cut bonds. A gas is its own cluster. Those runs are our DFT code's, all-electron and scalar-relativistic, with the functionals in x2c-TZVPPall with added diffuse functions, and with no counterpoise correction. CCSD(T) is on restricted Hartree–Fock orbitals, with a frozen core and frozen natural orbitals, in x2c-TZVPPall, and MP2 adds the step to x2c-QZVPPall with diffuse functions, without extrapolating. Whatever the cluster leaves out, such as most of a molecule's binding by dispersion, stays the hybrid's. As a test of the cut, the change from r²SCAN+rVV10 to ωB97M-V in the barrier differs by 0.01 eV between cluster and slab, or 2% of that value.", "zero_point_terms": "They are harmonic, from the vibrations of 11 atoms at and around the reacting bonds, with all the others held. Each is for r²SCAN+rVV10's own states, and needn't suit a method whose value is between others."}, "known_errors": ["This sort of step missed our check against measurements. Against a barrier that we estimated from the measured lifetime of SiH₃ on Si(001) and an assumed prefactor, with zero-point terms added and the lowest of our mechanisms, r²SCAN+rVV10 was 0.34 eV too low (36% of its size). On the same structures the error was 0.34 eV (37%) in HSE06-D3(BJ), 0.53 eV (56%) in rev-vdW-DF2, 0.40 eV (43%) in RPBE.", "In 94 random steps of this kind, a second search with two to four times the tries found a path more than 0.1 eV lower, or one with no barrier, in 6, where barriers averaged 1.0 eV. Six slower ones hadn't ended, and neither search can find a mechanism that wasn't among its routes.", "On our structures, mostly of non-metals, VASP's single points repeated 133 of r²SCAN+rVV10's barriers to 0.008 eV on average (1% of their mean size), and 159 reaction energies to 0.012 eV (1%). A finer k-mesh moved such values by under 0.01 eV on average (under 1%), and by 0.17 eV at most.", "Energies are electronic ones, extrapolated to no smearing, with no zero-point, thermal or entropy terms and no spin–orbit coupling. They hold for this slab and coverage, and the slab's size wasn't varied for this case."], "reacting_bonds": {"site_and_mechanism": "the group's H moves to a surface Si atom that is two bonds from its site", "bonds_to_form": ["H121–Si1"], "bonds_to_break": ["B119–H121"]}, "outcome": "One saddle was found on the path.", "values": [{"quantity": "barrier", "definition": "The energy of the saddle less that of the surface before the step.", "eV": {"r²SCAN+rVV10": 0.61, "CCSD(T) on a cluster": 0.71, "HSE06-D3(BJ)": 0.57, "rev-vdW-DF2": 0.66, "RPBE": 0.68, "ωB97M-V": 0.66}, "agreement": "The slab's 4 methods with dispersion span 0.09 eV, or 15% of r²SCAN+rVV10's value.", "zero_point_term_to_add_eV": {"r²SCAN+rVV10": -0.07}}, {"quantity": "reverse barrier", "definition": "The energy of the saddle less that of the path's end.", "eV": {"r²SCAN+rVV10": 0.17, "CCSD(T) on a cluster": 0.3, "HSE06-D3(BJ)": 0.16, "rev-vdW-DF2": 0.13, "RPBE": 0.11, "ωB97M-V": 0.26}, "agreement": "The slab's 4 methods with dispersion span 0.13 eV, or 76% of r²SCAN+rVV10's value.", "zero_point_term_to_add_eV": {"r²SCAN+rVV10": -0.03}}, {"quantity": "reaction energy", "definition": "The energy of the path's end less that of the surface before the step. It's negative where the step releases energy. The product is the minimum in which this path ends, and may not be the lowest.", "eV": {"r²SCAN+rVV10": 0.45, "CCSD(T) on a cluster": 0.41, "HSE06-D3(BJ)": 0.42, "rev-vdW-DF2": 0.53, "RPBE": 0.57, "ωB97M-V": 0.4}, "agreement": "The slab's 4 methods with dispersion agree on the sign, and span 0.13 eV, or 29% of r²SCAN+rVV10's value. RPBE, without dispersion, has the same sign as r²SCAN+rVV10.", "zero_point_term_to_add_eV": {"r²SCAN+rVV10": -0.05}}], "rate_constants": {"about": "log₁₀ of rates in s⁻¹ over one saddle at one site, by harmonic transition-state theory. Each takes its method's energies, and r²SCAN+rVV10's quantum vibrations of the atoms that the zero-point terms cover, with those under 50 cm⁻¹ raised to that. The spread is that of the methods with dispersion. It isn't the whole error, since tunnelling, other paths, anharmonic motion and the other atoms' entropy are left out. None is given where a barrier is too low for the theory, or from a molecule that the method binds by under 3kT. They haven't been checked against measurements, and aren't rates of growth or etching.", "tables": [{"of": "From the surface before the step over the saddle.", "rates": [{"celsius": 1100, "log10_per_second": {"r²SCAN+rVV10": 10.4, "CCSD(T) on a cluster": 10.0, "HSE06-D3(BJ)": 10.5, "rev-vdW-DF2": 10.2, "RPBE": 10.1, "ωB97M-V": 10.2}, "spread_in_decades": 0.5}, {"celsius": 1350, "log10_per_second": {"r²SCAN+rVV10": 10.7, "CCSD(T) on a cluster": 10.4, "HSE06-D3(BJ)": 10.8, "rev-vdW-DF2": 10.6, "RPBE": 10.5, "ωB97M-V": 10.5}, "spread_in_decades": 0.4}, {"celsius": 1600, "log10_per_second": {"r²SCAN+rVV10": 10.9, "CCSD(T) on a cluster": 10.7, "HSE06-D3(BJ)": 11.1, "rev-vdW-DF2": 10.8, "RPBE": 10.8, "ωB97M-V": 10.8}, "spread_in_decades": 0.4}]}, {"of": "Backwards from the path's end over the saddle.", "rates": [{"celsius": 1100, "log10_per_second": {"r²SCAN+rVV10": 11.9, "CCSD(T) on a cluster": 11.4, "HSE06-D3(BJ)": 11.9, "rev-vdW-DF2": 12.0, "RPBE": 12.1, "ωB97M-V": 11.5}, "spread_in_decades": 0.6}, {"celsius": 1350, "log10_per_second": {"r²SCAN+rVV10": 12.0, "CCSD(T) on a cluster": 11.6, "HSE06-D3(BJ)": 12.0, "rev-vdW-DF2": 12.1, "RPBE": 12.2, "ωB97M-V": 11.7}, "spread_in_decades": 0.5}, {"celsius": 1600, "log10_per_second": {"r²SCAN+rVV10": 12.1, "CCSD(T) on a cluster": 11.7, "HSE06-D3(BJ)": 12.1, "rev-vdW-DF2": 12.1, "RPBE": 12.2, "ωB97M-V": 11.8}, "spread_in_decades": 0.4}]}]}, "states": {"about": "All of these are r²SCAN+rVV10's, unless a key names another method. An atom's number is its place in the cell, and a bonded neighbour is any atom within about 1.3 times the sum of the covalent radii, which at a saddle can be a mere contact. Energies count from the surface before the step, with any arriving gas far away. An imaginary wavenumber is from DFT's curvature along a direction that the optimiser's model gave, so its size is a lower limit. Stiff vibrations are the harmonic ones above 1300 cm⁻¹, of the atoms around the reacting bonds alone. Atoms' moments are Hirshfeld's. A slab's gap and edges are those of the whole thin slab at its k-points, surface states and underside included, so they aren't the material's own. Those points omit Γ, so they can overstate even the slab's gap, and serve only to compare states. The dipole is the whole cell's, and is positive where its positive end is on top.", "in_order": [{"state": "the surface before the step", "is": "a minimum", "energy_eV": 0.0, "lengths_Å": {"H121–Si1": 3.47, "B119–H121": 1.19}, "stiff_vibrations_per_cm": [2587, 2667], "bonded_neighbours_Å": {"Si1": "C15 1.87, C13 1.88, C23 1.88", "B119": "H120 1.19, H121 1.19, Si5 2.02", "H121": "B119 1.19"}, "bader_charges_e": {"Si1": 2.19, "B119": 0.66, "H121": -0.63}, "moments_muB": {"cell": 1.0, "Si1": 0.55}, "gap_eV": {"r²SCAN+rVV10": 1.35, "HSE06-D3(BJ)": 1.82}, "band_edges_from_the_vacuum_eV": {"r²SCAN+rVV10": {"highest_filled": -5.32, "lowest_empty": -3.97}, "HSE06-D3(BJ)": {"highest_filled": -5.53, "lowest_empty": -3.7}}, "dipole_e_Å": -0.99}, {"state": "the path's start", "is": "a minimum", "energy_eV": 0.0, "lengths_Å": {"H121–Si1": 3.86, "B119–H121": 1.19}}, {"state": "the saddle", "is": "a saddle", "energy_eV": 0.61, "lengths_Å": {"H121–Si1": 1.56, "B119–H121": 1.84}, "angles_deg": {"B119–H121–Si1": 115}, "imaginary_wavenumber_per_cm": 264, "stiff_vibrations_per_cm": [1794, 2704], "bonded_neighbours_Å": {"Si1": "H121 1.56, C15 1.85, C13 1.87, C23 1.88", "B119": "H120 1.18, Si5 1.98", "H121": "Si1 1.56"}, "bader_charges_e": {"Si1": 2.84, "B119": 0.05, "H121": -0.64}, "moments_muB": {"cell": 1.0, "B119": 0.58}, "gap_eV": {"r²SCAN+rVV10": 1.24, "HSE06-D3(BJ)": 1.82}, "dipole_e_Å": -0.97}, {"state": "the path's end", "is": "a minimum", "energy_eV": 0.45, "lengths_Å": {"H121–Si1": 1.49, "B119–H121": 2.94}, "stiff_vibrations_per_cm": [2154, 2714], "bonded_neighbours_Å": {"Si1": "H121 1.49, C13 1.88, C15 1.88, C23 1.88", "B119": "H120 1.18, Si5 1.97", "H121": "Si1 1.49"}, "bader_charges_e": {"Si1": 2.86, "B119": 0.03, "H121": -0.7}, "moments_muB": {"cell": 1.0, "B119": 0.66}, "gap_eV": {"r²SCAN+rVV10": 1.23, "HSE06-D3(BJ)": 1.92}, "dipole_e_Å": -0.94}]}, "structures": {"about": "Positions in Å of the reacting groups and the atoms that hold them, with the vacuum along +z. The slab is periodic in its plane, so two bonded atoms may be printed a cell apart. The minima and saddles are r²SCAN+rVV10's.", "the path's start": "Si1 1.77 0.02 15.20; Si5 1.78 3.06 15.30; C13 3.56 0.00 14.63; C15 0.87 1.55 14.62; C23 0.89 -1.54 14.64; B119 1.79 2.97 17.32; H120 2.74 3.28 17.96; H121 0.83 2.59 17.92", "the saddle": "Si1 1.76 0.06 15.20; Si5 1.78 3.00 15.28; C13 3.55 0.01 14.65; C15 0.86 1.53 14.53; C23 0.89 -1.52 14.67; B119 1.86 2.22 17.11; H120 1.47 2.11 18.22; H121 1.74 0.43 16.72", "the path's end": "Si1 1.77 -0.01 15.25; Si5 1.77 3.07 15.27; C13 3.55 0.00 14.63; C15 0.88 1.53 14.62; C23 0.89 -1.54 14.62; B119 1.76 2.87 17.23; H120 1.32 3.10 18.31; H121 1.75 -0.02 16.74"}, "run_times": ["relaxations with the learned potential PET-MAD and D3(BJ) (121 atoms): 87 s on 8 vCPUs (AMD EPYC).", "search for the step's paths with the learned potential PET-MAD and D3(BJ) (121 atoms): 1,252 s on 16 vCPUs (AMD EPYC).", "r²SCAN+rVV10 relaxation in our DFT code, with the learned potential PET-MAD choosing the steps (121 atoms): 162 s on 16 vCPUs (AMD EPYC).", "r²SCAN+rVV10 single point in our DFT code, with a search for lower electronic states, 4 runs (121 atoms): 95 to 240 s each on 16 vCPUs (AMD EPYC, Intel Xeon).", "r²SCAN+rVV10 search for saddles and their ends in our DFT code, with the learned potential PET-MAD choosing the steps (121 atoms): 1,681 s on 16 vCPUs (Intel Xeon).", "rev-vdW-DF2 single point in our DFT code, with a search for lower electronic states (121 atoms): 75 s on 16 vCPUs (AMD EPYC).", "RPBE single point in our DFT code, with a search for lower electronic states (121 atoms): 45 s on 16 vCPUs (AMD EPYC).", "HSE06-D3(BJ) single point in our DFT code, with a search for lower electronic states (121 atoms): 16 s on one H100.", "ωB97M-V single point in our DFT code, with a search for lower electronic states (121 atoms): 50 s on one H100.", "rev-vdW-DF2 single points on 2 structures in our DFT code, with a search for lower electronic states (121 atoms): 147 s on 16 vCPUs (AMD EPYC).", "RPBE single points on 2 structures in our DFT code, with a search for lower electronic states (121 atoms): 239 s on 16 vCPUs (Intel Xeon).", "HSE06-D3(BJ) single points on 2 structures in our DFT code, with a search for lower electronic states (121 atoms): 39 s on one H100.", "ωB97M-V single points on 2 structures in our DFT code, with a search for lower electronic states (121 atoms): 108 s on one H100.", "r²SCAN+rVV10 force constants by finite differences in our DFT code, 3 runs (121 atoms): 795 to 2,867 s each on 16 vCPUs (AMD EPYC, Intel Xeon).", "single points of a molecule or a capped cluster in HSE06-D3(BJ), ωB97M-V, r²SCAN+rVV10, in a triple-zeta basis, in our DFT code, 3 runs (18 atoms): 30 to 46 s each on 8 vCPUs (AMD EPYC, AMD EPYC 9755).", "CCSD(T) of a molecule or a capped cluster in a triple-zeta basis, with MP2 in a quadruple-zeta one, in our DFT code, 3 runs (18 atoms): 202 to 496 s each on 16 vCPUs (Intel Xeon)."]}